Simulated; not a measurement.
{"formula": "SrZnO2", "space_group": "P3_121", "property": "Bader charges", "method": {"name": "r²SCAN, with Bader's analysis of the density", "program": "our DFT code", "known_error": "In our tests on over 100 crystals, our DFT code's and VASP's mean charges of an element differed by 0.01 e in the median, and by about 0.3 e at most, in perchlorates, where our DFT code's match a calculation with all the electrons."}, "notes": ["A Bader charge is not an oxidation state: in a salt it's usually smaller, and in an alloy it also counts how the atoms share the space.", "Our own script averages the atoms' charges, and gives any maximum of the density on a bond between two like atoms of a non-metal or metalloid to those atoms.", "The remaining notes are on the crystal's structure and ground state.", "The gap in r²SCAN is typically 20 to 30% too narrow, by our tests."], "values": {"mean_charges_e": {"Sr": 1.59, "Zn": 1.21, "O": -1.4}, "mean_basin_volumes_Å3": {"Sr": 17.6, "Zn": 11.2, "O": 15.9}}, "structure": {"cell": {"a": 5.681, "c": 6.517}, "sites": [["Sr", "3a", 0.3485, 0, "1/3"], ["Zn", "3b", 0.4061, 0, "5/6"], ["O", "6c", 0.0986, 0.6866, 0.9464]], "relaxed_in": "r²SCAN", "starting_structure": "a calculated one from the Alexandria database"}, "ground_state": {"method": "r²SCAN", "program": "our DFT code", "energy_above_hull_meV_per_atom": 27, "magnetic_order": "none"}, "notes_on_the_results": {"notes": ["The remaining notes are on the crystal's structure and ground state.", "The crystal lies 27 meV per atom above another structure of this formula, a measured one (COD 1540012) in space group Pnma."]}, "run_times": {"this_property": ["Our DFT code, r²SCAN single point with Bader charges (12 atoms, 288 k-points): 18 s on 4 vCPUs (AMD EPYC)."]}}